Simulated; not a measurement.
{"formula": "MnCo4In", "space_group": "F-43m", "property": "plasma frequency and Fermi velocity", "method": {"name": "r²SCAN", "program": "Our DFT code and BoltzTraP2 26.3.1", "known_error": "In our tests on 28 metals, its plasma frequencies missed the measured ones by 13% in the median and were mostly too high, most of all in the magnets Fe and FeSn, at 1.7 and 2.6 times the measured."}, "notes": ["BoltzTraP2 interpolated the bands from 560 irreducible k-points. The sums over the Fermi surface are at 300 K, without spin–orbit coupling. The plasma frequency is Drude's, unscreened. All electrons are taken to have one mean free path λ, which isn't calculated. Correlations that make electrons heavier are left out.", "These are the figures of the magnetic order that is given, and can change much with that order.", "The remaining notes are on the crystal's structure and ground state.", "r²SCAN puts the magnetic metals Cr, Fe and Co too low in energy beside many of their compounds, so one that has been made can seem unstable, most of all where that element is among its competing phases.", "r²SCAN can give a metal moments that are too large, or that the real one lacks, and can choose the wrong order."], "values": {"plasma_frequency_eV": 5.9, "rms_fermi_velocity_1e5_m_per_s": 4.42, "resistivity_times_mean_free_path_1e-16_ohm_m2": 8.13, "spin_polarisation_of_current_percent": 54}, "structure": {"cell": {"a": 6.779}, "sites": [["Mn", "4a", 0, 0, 0], ["Co", "16e", 0.6258, 0.6258, 0.6258], ["In", "4c", 0.25, 0.25, 0.25]], "relaxed_in": "r²SCAN", "starting_structure": "a calculated one from the Alexandria database"}, "ground_state": {"method": "r²SCAN", "program": "our DFT code", "energy_above_hull_meV_per_atom": 77, "magnetic_order": "ferromagnetic"}, "repeats": [{"of": "a sum over the Fermi surface", "report": ["Fermi surface at 300 K, on the structure that our DFT code relaxed, by BoltzTraP2 on VASP's bands in r²SCAN without spin–orbit coupling.", "The plasma frequency is 5.88 eV in all directions. The root-mean-square velocity is 4.41 × 10⁵ m/s.", "With one mean free path for all electrons, the resistivity times that path is 8.15 × 10⁻¹⁶ Ω m² in all directions.", "The mean plasma frequency is 5.16 eV for the majority spin and 2.83 eV for the minority spin, which add in squares. In this sum the two have 0.15 and 0.74 states per eV and atom, with root-mean-square velocities of 9.45 and 2.33 × 10⁵ m/s. With one relaxation time, the current's spin polarisation is 54%, in favour of the majority spin.", "Each run chooses its own uniform k-mesh, which here has 19,683 points, so part of any difference from another run may be the mesh's."], "run_times": {"this_calculation": ["BoltzTraP2, band interpolation and Boltzmann transport, 4 runs (6 atoms, 14 bands): from 23 s (45 irreducible k-points) to 33 s (560 irreducible k-points) on 4 vCPUs, summing to 1.8 min."]}}], "notes_on_the_results": {"notes": ["The mean plasma frequency is 5.17 eV for the majority spin and 2.84 eV for the minority spin, which add in squares. In these sums the two spins have 0.15 and 0.74 states per eV and atom, with root-mean-square velocities of 9.50 and 2.33 × 10⁵ m/s. With one relaxation time, the current's spin polarisation is 54%, in favour of the majority spin."]}, "run_times": {"this_property": ["Our DFT code, r²SCAN single point with band energies, 2 runs (6 atoms, 11×11×11 k-mesh, spin-polarised): 24 s (bands at 45 k-points) and 24 s (bands at 104 k-points) on 4 vCPUs.", "Our DFT code, r²SCAN single point with band energies, 5 runs (6 atoms, 11×11×11 k-mesh, spin-polarised): from 12 s (bands at 220 k-points) to 31 s (bands at 320 k-points) on 16 vCPUs (AMD EPYC), summing to 1.8 min.", "BoltzTraP2, band interpolation and Boltzmann transport, 4 runs (6 atoms, 14 bands): from 25 s (45 irreducible k-points) to 32 s (220 irreducible k-points) on 4 vCPUs (AMD EPYC), summing to 1.9 min.", "Together these used 39 vCPU-minutes."]}}